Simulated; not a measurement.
{"formula": "YAl3N4", "space_group": "Cm", "property": "core-level binding energy in X-ray photoemission", "of": {"line": "Al 2p3/2"}, "method": {"name": "HSE06 without the valence electrons' spin–orbit coupling, with a core electron taken out of one atom in a supercell of 64 atoms, and the valence electrons relaxed (ΔSCF)", "program": "dft", "known_error": "In our tests without moments, this calculation in HSE06 missed 25 measured lines of B to Ti by 0.45 eV on average, mostly on the low side."}, "notes": ["The hole leaves the supercell charged. The DFT code adds 0.44 eV for its periodic images, with the electrons' permittivity of 4.8 to 5.2 that it gives in r²SCAN.", "Counted from the valence band's top, an energy tells as much of that top as of the atom's charge, and a spectrum that is counted from the Fermi level would lie higher.", "The sites of Al are numbered as the structure lists them, and a value without a site is the mean over its atoms.", "The energies are the calculation's own, with no measured line to set their scale. In the supercell, the DFT code's search for a lower state of the electrons was off. Satellites, vibrations and surfaces are left out.", "The remaining notes are on the crystal's structure and ground state.", "The gap in r²SCAN is typically 20 to 30% too narrow, by our tests."], "structure": {"cell": {"a": 11.845, "b": 3.27, "c": 5.734, "beta": 118.32}, "sites": [["Y", "2a", 0, 0, 0], ["Al", "2a", 0.236, 0, 0.8851], ["Al", "2a", 0.4981, 0, 0.4855], ["Al", "2a", 0.7509, 0, 0.4139], ["N", "2a", 0.0531, 0, 0.6809], ["N", "2a", 0.3038, 0, 0.2897], ["N", "2a", 0.5733, 0, 0.2668], ["N", "2a", 0.7878, 0, 0.784]], "relaxed_in": "r²SCAN", "starting_structure": "an ordered model of a disordered alloy, made by putting other elements into a structure from the Materials Project or the Crystallography Open Database and relaxing it with the learned potential PET-OMat"}, "values": {"binding_energy_from_the_valence_band_top_eV": 71.46, "binding_energy_from_the_valence_band_top_by_site_eV": {"Al1": 71.59, "Al2": 71.29, "Al3": 71.48}, "counted_from": "the valence band's top"}, "ground_state": {"method": "r²SCAN", "program": "dft", "energy_above_hull_meV_per_atom": 276, "magnetic_order": "none"}, "notes_on_the_results": {"notes": ["The same calculation in plain r²SCAN gives a mean of 73.62 eV. Part of that difference is the core's own, and alike in all of the element's crystals."]}, "run_times": {"this_property": ["HSE06 single point (8 atoms, 64 k-points): 10 s on 16 vCPUs (AMD EPYC).", "r²SCAN DFPT permittivity and Born charges with their ground state (8 atoms, 200 k-points, further k-points of its own for the field's response): 8 s on 16 vCPUs (AMD EPYC).", "pydefect, image-charge correction: 3 s on 4 vCPUs (AMD EPYC).", "HSE06 ΔSCF core-level binding energy from a ground state and a spin-polarised core-hole run, 3 runs (64 atoms, 8 k-points): 15 to 18 min each on 16 vCPUs (AMD EPYC), summing to 49 min.", "r²SCAN single point (8 atoms, 64 k-points): 6 s on 4 vCPUs (AMD EPYC).", "r²SCAN ΔSCF core-level binding energy from a ground state and a spin-polarised core-hole run, 3 runs (64 atoms, 8 k-points): 30 to 43 s each on 16 vCPUs (AMD EPYC), summing to 1.9 min.", "Together these used 14 vCPU-hours."]}}